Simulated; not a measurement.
{"formula": "SrMgV(PO4)2", "space_group": "P-1", "property": "Bader charges", "method": {"name": "r²SCAN+U (U = 1 eV on V), with Bader's analysis of the density", "program": "our DFT code", "known_error": "In our tests on over 100 crystals, our DFT code's and VASP's mean charges of an element differed by 0.01 e in the median, and by about 0.3 e at most, in perchlorates, where our DFT code's match a calculation with all the electrons."}, "notes": ["Sites are numbered by element in the order of the structure's list, and are given only where an element's atoms differ by 0.05 e or more.", "A Bader charge is not an oxidation state: in a salt it's usually smaller, and in an alloy it also counts how the atoms share the space.", "Our own script averages the atoms' charges, and gives any maximum of the density on a bond between two like atoms of a non-metal or metalloid to those atoms.", "The remaining notes are on the crystal's structure and ground state.", "In our tests on oxides, the gap in r²SCAN with a U missed measured ones by 0.5 eV on average, and was about as often too wide as too narrow.", "r²SCAN+U can choose the wrong magnetic order, or give one to a crystal that really has none."], "structure": {"cell": {"a": 5.507, "b": 6.86, "c": 9.312, "alpha": 111.23, "beta": 101.26, "gamma": 97.72}, "sites": [["Sr", "2i", 0.2585, 0.2999, 0.053], ["Mg", "2i", 0.0037, 0.1062, 0.3403], ["V", "2i", 0.3591, 0.6426, 0.4393], ["P", "2i", 0.1556, 0.4753, 0.6992], ["P", "2i", 0.385, 0.9236, 0.237], ["O", "2i", 0.0023, 0.2491, 0.5732], ["O", "2i", 0.0395, 0.3778, 0.3007], ["O", "2i", 0.1644, 0.9527, 0.1205], ["O", "2i", 0.2532, 0.4892, 0.8664], ["O", "2i", 0.3326, 0.6955, 0.2299], ["O", "2i", 0.3547, 0.0237, 0.7946], ["O", "2i", 0.3691, 0.0845, 0.4011], ["O", "2i", 0.3791, 0.5518, 0.6394]], "relaxed_in": "r²SCAN+U (U = 1 eV on V)", "starting_structure": "a calculated one from the Materials Project"}, "values": {"mean_charges_e": {"Sr": 1.71, "Mg": 1.78, "V": 1.55, "P": 3.87, "O": -1.6}, "charges_of_unlike_sites_e": {"O1": -1.61, "O2": -1.6, "O3": -1.61, "O4": -1.58, "O5": -1.57, "O6": -1.62, "O7": -1.6, "O8": -1.58}, "mean_basin_volumes_Å3": {"Sr": 17.1, "Mg": 5.1, "V": 10.0, "P": 2.8, "O": 14.9}}, "ground_state": {"method": "r²SCAN+U", "program": "our DFT code", "energy_above_hull_meV_per_atom": 18, "magnetic_order": "antiferromagnetic"}, "run_times": {"this_property": ["Our DFT code, r²SCAN+U single point with Bader charges (52 atoms, 72 k-points, spin-polarised): 2.6 min on 16 vCPUs (AMD EPYC)."]}}